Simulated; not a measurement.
{"formula": "Na2Ag2ThTe4", "space_group": "C2/m", "property": "electric field gradients and quadrupole couplings", "method": {"name": "r²SCAN+rVV10", "program": "dft", "known_error": "In our tests on 74 crystals, 83 quadrupole couplings of various elements lay typically 10% from the measured ones, and within 25% four times in five, though small ones can be far off."}, "notes": ["The gradients are for atoms at rest. Vzz is the tensor's principal value of largest size. A coupling is the size of eQVzz/h, for the isotope's tabulated quadrupole moment Q (Stone, IAEA, INDC(NDS)-0833, 2021). A site's number counts its element's sites in the structure's order.", "Spin–orbit coupling is left out, which can move the gradients at and beside Th and Te. In our tests it moved some heavy elements' by next to nothing, and Bi's in Bi₂Se₃ by over half.", "We haven't compared a gradient at Th with measurement, so the known error doesn't cover it.", "The remaining notes are on the crystal's structure and ground state.", "r²SCAN+rVV10 puts Cu's and Ag's filled d levels too high, so such a compound's gap is typically 0.6 to 1.1 eV too narrow, and can close."], "caution": "Some of these results are doubtful; see the notes after them.", "structure": {"cell": {"a": 15.948, "b": 4.441, "c": 8.235, "beta": 115.06}, "sites": [["Na", "4i", 0.1338, 0, 0.568], ["Ag", "4i", 0.3118, 0, 0.0007], ["Th", "2a", 0, 0, 0], ["Te", "4i", 0.2147, 0, 0.2339], ["Te", "4i", 0.4957, 0, 0.2648]], "relaxed_in": "r²SCAN+rVV10", "starting_structure": "a calculated one from the Alexandria database"}, "values": {"sites": {"Na": {"Vzz_1e21_V_per_m2": 0.53, "asymmetry": 0.13, "Vzz_axis": "towards a neighbouring Te", "isotope": "23Na", "quadrupole_coupling_size_MHz": 1.33, "highest_NQR_line_MHz": 0.669}, "Ag": {"Vzz_1e21_V_per_m2": 1.98, "asymmetry": 0.35}, "Th": {"Vzz_1e21_V_per_m2": 13.5, "asymmetry": 0.59, "isotope": "229Th", "quadrupole_coupling_size_MHz": 1019, "highest_NQR_line_MHz": 288}, "Te1": {"Vzz_1e21_V_per_m2": -18.0, "asymmetry": 0.97}, "Te2": {"Vzz_1e21_V_per_m2": 11.9, "asymmetry": 0.46}}}, "ground_state": {"method": "r²SCAN+rVV10", "program": "dft", "energy_above_hull_meV_per_atom": 8, "magnetic_order": "none"}, "notes_on_the_results": {"notes": ["Where the asymmetry is near 1, Vzz's sign and axis say little."]}, "run_times": {"this_property": ["r²SCAN+rVV10 single point with electric field gradients (9 atoms, 144 k-points): 29 s on 4 vCPUs (Intel Xeon)."]}}